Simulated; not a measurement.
{"formula": "TiNbMoAl", "space_group": "P4mm", "property": "relaxed structure and formation energy", "method": {"name": "r²SCAN", "program": "dft", "known_error": "On alloys and other crystals with few anions or none in our tests, it missed measured formation enthalpies by 0.05 eV per atom and volumes by 1.5% on average. Its competing phases and elements may have used any of our builds. Put on one zero, their energies agreed within 0.13 meV per atom in nine of ten, but about one magnetic run in fifty ended in another state."}, "notes": ["A learned potential took the relaxation's first steps, and DFT finished it. No distortion of lower symmetry was looked for, except any that an order of spins or orbitals brings, so the crystal may be unstable against one.", "The hull is built from a list of measured and predicted phases of these elements, in the same method. Most of those were relaxed by a learned potential and then loosely by DFT, which in a few left the potential's cell as it was.", "In our tests the cohesive energies of 22 transition metals missed by 0.4 eV per atom on average, and a compound carries its elements' errors in proportion.", "The states at the Fermi level are averaged over about 0.1 eV.", "The formation energy is relative to ω-Ti (lower in r²SCAN than its usual form), bcc Nb, bcc Mo and fcc Al.", "Our list of phases has no other structure of this formula, so none was compared."], "structure": {"cell": {"a": 3.269, "c": 6.141}, "sites": [["Ti", "1a", 0, 0, 0], ["Nb", "1a", 0, 0, 0.4758], ["Mo", "1b", 0.5, 0.5, 0.234], ["Al", "1b", 0.5, 0.5, 0.7418]], "relaxed_in": "r²SCAN", "before_relaxation": {"source": "a calculated one from the Alexandria database", "space_group": "P4mm", "cell": {"a": 3.279, "c": 6.156}, "sites": [["Ti", "1a", 0, 0, 0], ["Nb", "1a", 0, 0, 0.4772], ["Mo", "1b", 0.5, 0.5, 0.2333], ["Al", "1b", 0.5, 0.5, 0.7426]]}}, "values": {"formation_energy_eV_per_atom": -0.311, "energy_above_hull_meV_per_atom": 17, "cohesive_energy_eV_per_atom": 5.4, "band_gap_eV": 0.0, "states_at_fermi_level_per_eV_per_atom": 0.4, "unenhanced_sommerfeld_coefficient_mJ_per_K2_per_mol_of_atoms": 0.94, "density_g_per_cm3": 6.67, "volume_Å3_per_atom": 16.4, "magnetic_order": "none", "dimensions_of_bonding": 3, "is_polar": true, "nearest_neighbours_Å": {"Ti–Mo": 2.72, "Nb–Mo": 2.75, "Ti–Al": 2.8}, "neighbours": {"Ti": "4 Mo at 2.72 Å, 4 Al at 2.80 Å, 2 Nb at 2.92 and 3.22 Å and 4 Ti at 3.27 Å", "Nb": "4 Mo at 2.75 Å, 4 Al at 2.83 Å, 2 Ti at 2.92 and 3.22 Å and 4 Nb at 3.27 Å", "Mo": "4 Ti at 2.72 Å, 4 Nb at 2.75 Å, 2 Al at 3.02 and 3.12 Å and 4 Mo at 3.27 Å", "Al": "4 Ti at 2.80 Å, 4 Nb at 2.83 Å, 2 Mo at 3.02 and 3.12 Å and 4 Al at 3.27 Å"}, "lowest_mixture_of_other_formulas": [{"formula": "Ti3MoAl2", "space_group": "P-3m1", "share_of_atoms": 0.5, "formation_energy_eV_per_atom": -0.417, "structure_is_from": "our own calculations"}, {"formula": "Nb4Mo5", "space_group": "P-3m1", "share_of_atoms": 0.236, "formation_energy_eV_per_atom": -0.133, "structure_is_by_analogy": true}, {"formula": "Nb2Al", "space_group": "P4_2/mnm", "share_of_atoms": 0.207, "formation_energy_eV_per_atom": -0.349, "structure_is_from": "the Materials Project"}, {"formula": "NbMo5Al2", "space_group": "Pm", "share_of_atoms": 0.057, "formation_energy_eV_per_atom": -0.275, "structure_is_from": "our own calculations"}], "energy_above_that_mixture_meV_per_atom": 17}, "measured": ["Measured on AlTiNbMo (bcc, Im-3m): density 6.5 g/cm³."], "notes_on_the_results": {"notes": ["No lower state came from starting with parallel or opposed spins."]}, "run_times": {"relaxation_and_ground_state": ["The learned potential PET-MAD, first guess at the structure, which DFT may not use (4 atoms): 12 s on 4 vCPUs (Intel Xeon).", "r²SCAN single point, 10 runs: from 6 s (4 atoms, 486 k-points, light settings) to 23 s (8 atoms, 256 k-points, spin-polarised, light settings) on 4 vCPUs (AMD EPYC), summing to 2.0 min.", "r²SCAN relaxation (4 atoms, 576 k-points, 6 steps): 14 s on 4 vCPUs (AMD EPYC).", "r²SCAN relaxation (4 atoms, 3,150 k-points, 5 steps): 12 s on 16 vCPUs (AMD EPYC).", "r²SCAN single point with band energies (4 atoms, 648 k-points, bands at 306 k-points): 11 s on 4 vCPUs (AMD EPYC).", "Together these used 14 vCPU-minutes."]}}